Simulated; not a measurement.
{"formula": "Ta2NbPt3", "space_group": "Pmma", "property": "relaxed structure and formation energy", "method": {"name": "r²SCAN", "program": "dft", "known_error": "On alloys and other crystals with few anions or none in our tests, it missed measured formation enthalpies by 0.05 eV per atom and volumes by 1.5% on average. Its competing phases and elements may have used any of our builds. Put on one zero, their energies agreed within 0.13 meV per atom in nine of ten, but about one magnetic run in fifty ended in another state."}, "notes": ["A learned potential took the relaxation's first steps, and DFT finished it. No distortion of lower symmetry was looked for, except any that an order of spins or orbitals brings, so the crystal may be unstable against one.", "The values with spin–orbit coupling rest on a further run, with no atom moved. All the others leave it out.", "The hull is built from a list of measured and predicted phases of these elements, in the same method. Most of those were relaxed by a learned potential and then loosely by DFT, which in a few left the potential's cell as it was.", "In our tests the cohesive energies of 22 transition metals missed by 0.4 eV per atom on average, and a compound carries its elements' errors in proportion.", "The states at the Fermi level are averaged over about 0.1 eV.", "A label such as Pt1 counts that element's sites, in the structure's order.", "The formation energy is relative to bcc Ta, bcc Nb and fcc Pt.", "Our list of phases has no other structure of this formula, so none was compared."], "structure": {"cell": {"a": 13.898, "b": 2.8, "c": 4.983}, "sites": [["Ta", "4i", 0.0831, 0, 0.1566], ["Nb", "2e", 0.25, 0, 0.4977], ["Pt", "2f", 0.25, 0.5, 0.9975], ["Pt", "4j", 0.083, 0.5, 0.6583]], "relaxed_in": "r²SCAN", "before_relaxation": {"source": "a calculated one from the Open Quantum Materials Database", "space_group": "Pmma", "cell": {"a": 13.954, "b": 2.822, "c": 4.997}, "sites": [["Ta", "4i", 0.0832, 0, 0.1584], ["Nb", "2e", 0.25, 0, 0.499], ["Pt", "2f", 0.25, 0.5, 0.9998], ["Pt", "4j", 0.0829, 0.5, 0.6602]]}}, "values": {"formation_energy_eV_per_atom": -0.699, "energy_above_hull_meV_per_atom": 4, "cohesive_energy_eV_per_atom": 7.26, "band_gap_eV": 0.0, "states_at_fermi_level_per_eV_per_atom": 0.47, "unenhanced_sommerfeld_coefficient_mJ_per_K2_per_mol_of_atoms": 1.11, "density_g_per_cm3": 17.82, "volume_Å3_per_atom": 16.16, "magnetic_order": "none", "formation_energy_with_spin_orbit_eV_per_atom": -0.696, "band_gap_with_spin_orbit_eV": 0.0, "states_at_fermi_level_with_spin_orbit_per_eV_per_atom": 0.47, "dimensions_of_bonding": 3, "is_polar": false, "nearest_neighbours_Å": {"Pt–Pt": 2.79, "Ta–Ta": 2.79, "Nb–Nb": 2.8}, "neighbours": {"Ta": "3 Ta (1 at 2.79 and 2 at 2.80 Å), 8 Pt (2 at 2.82, 4 at 2.85 and 2 at 2.86 Å) and 1 Nb at 2.88 Å [cuboctahedron]", "Nb": "2 Nb at 2.80 Å, 8 Pt (4 at 2.83 and 4 at 2.86 Å) and 2 Ta at 2.88 Å [anticuboctahedron]", "Pt1": "4 Pt (2 at 2.80 and 2 at 2.87 Å), 4 Ta at 2.82 Å and 4 Nb at 2.86 Å [anticuboctahedron]", "Pt2": "4 Pt (1 at 2.79, 2 at 2.80 and 1 at 2.87 Å), 2 Nb at 2.83 Å and 6 Ta (4 at 2.85 and 2 at 2.86 Å) [cuboctahedron]"}, "lowest_mixture_of_other_formulas": [{"formula": "TaPt", "space_group": "P4/mmm", "share_of_atoms": 0.5, "formation_energy_eV_per_atom": -0.69, "structure_is_by_analogy": true}, {"formula": "TaNb2Pt3", "space_group": "Pmma", "share_of_atoms": 0.5, "formation_energy_eV_per_atom": -0.717, "structure_is_from": "OQMD"}], "energy_above_that_mixture_meV_per_atom": 4}, "notes_on_the_results": {"notes": ["The relaxed crystal is itself among the listed phases, one from OQMD.", "No lower state came from starting with parallel or opposed spins."]}, "run_times": {"relaxation_and_ground_state": ["The learned potential PET-MAD, first guess at the structure, which DFT may not use (12 atoms): 12 s on 4 vCPUs (AMD EPYC).", "r²SCAN single point, 8 runs: from 12 s (12 atoms, 168 k-points, light settings) to 97 s (24 atoms, 84 k-points, spin-polarised, light settings) on 4 vCPUs, summing to 5.4 min.", "r²SCAN single point, 3 runs (12 atoms): from 5 s (160 k-points, light settings) to 9 s (168 k-points, spin-polarised, light settings) on 16 vCPUs (AMD EPYC), summing to 22 s.", "r²SCAN single point (24 atoms, 80 k-points, spin-polarised, light settings): 3 s on one H100 GPU.", "r²SCAN relaxation (12 atoms, 200 k-points, 5 steps): 21 s on 4 vCPUs (AMD EPYC 9R45).", "r²SCAN relaxation (12 atoms, 450 k-points, 4 steps): 4 s on one H100 GPU.", "r²SCAN single point with band energies (12 atoms, 224 k-points, bands at 214 k-points): 53 s on 4 vCPUs (Intel Xeon 6975P-C).", "r²SCAN single point with density of states (12 atoms, 120 k-points, 960-point k-mesh for the density of states): 26 s on 4 vCPUs (AMD EPYC 9R45).", "r²SCAN+SOC single point with density of states (12 atoms, 120 k-points, 960-point k-mesh for the density of states): 35 s on 16 vCPUs (AMD EPYC).", "Together these used 44 vCPU-minutes and 7 s of an H100."]}}